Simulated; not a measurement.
{"formula": "Sr2Au5Ga4", "space_group": "Fmmm", "property": "optical response and colour of a metal", "method": {"name": "r²SCAN", "program": "dft", "known_error": "In our tests on 21 metals, its reflectance near 633 nm missed the measured one by 4 percentage points in the median, but by 19 to 28 in copper, TiN and AuAl₂, and in an earlier test by 38 in VN."}, "notes": ["The spectrum is that of independent particles, without local fields or spin–orbit coupling. The free electrons' damping isn't calculated, but taken as 0.1 eV. The transitions between bands are smeared by 0.1 eV, and their lifetimes, which would smooth peaks and dips, are left out.", "A reflectance is a flat surface's at normal incidence, and the colour is that of its mirror reflection in daylight. They and ε are means over polarisations. The film is free-standing and has that mean ε, and the sunlight is AM1.5G. The sphere is far smaller than the wavelength, and a value for a range is a mean over photon energy.", "r²SCAN puts the filled d bands of Au too high, so any transitions from them begin too low, in a true metal by some tenths of an eV.", "The lowest plasmon is taken as the first energy at which ε₁ rises through zero with an ε₂ under 2, or under 5 if that zero is sharp. The strongest peak of energy loss can lie far higher. Over 8 eV ε₁ often grazes zero, so the plasmon can be many eV wide, and another zero could have counted. Its energy hasn't been tested against measurement."], "structure": {"cell": {"a": 6.116, "b": 10.245, "c": 15.305}, "sites": [["Sr", "8i", 0, 0, 0.3625], ["Au", "4a", 0, 0, 0], ["Au", "8e", 0.25, 0.25, 0], ["Au", "8f", 0.25, 0.25, 0.25], ["Ga", "16m", 0, 0.1552, 0.1303]], "relaxed_in": "r²SCAN", "starting_structure": "a guess, made by putting other elements into a known structure and scaling its cell"}, "values": {"unscreened_plasma_energy_of_free_electrons_eV": 4.43, "least_unscreened_plasma_energy_over_polarisations_eV": 3.51, "polarisation_of_plasmon_and_onset": "along c", "lowest_plasmon_eV": 12.02, "interband_onset_eV": null, "reflectance_percent": {"450 nm": 54, "550 nm": 62, "633 nm": 66, "650 nm": 67}, "permittivity_at_633_nm": {"ε1": -11, "ε2": 13}, "interband_ε2": {"0.5 eV": 92, "0.75 eV": 61, "1 eV": 45, "1.25 eV": 32, "1.5 eV": 22, "2 eV": 13, "3 eV": 8.3, "5 eV": 4.9}, "plasmonic_quality_−ε1/ε2_at_633_nm": 0.79, "colour_CIELAB": {"L*": 83, "a*": 1, "b*": 7, "C*": 7}, "sunlight_absorbed_by_an_opaque_piece_percent": 32, "daylight_through_a_10_nm_film_percent": 33, "width_of_hyperbolic_range_eV": 0.0, "absorption_of_a_small_sphere_in_water_um2_per_um3": {"400 to 700 nm": 23, "700 to 1350 nm": 4.1}, "mean_interband_ε2_from_800_to_2500_nm": 47}, "ground_state": {"method": "r²SCAN", "program": "dft", "energy_above_hull_meV_per_atom": 89, "magnetic_order": "none"}, "notes_on_the_results": {"notes": ["The free electrons' plasma energy is 4.43 eV (4.2 along a, 3.5 along b and 5.4 along c). The plasmon is given for light polarised along c, where the crystal conducts best. With the transitions between bands, the lowest plasmon lies at 12.02 eV, where that polarisation's ε₁ rises through zero and ε₂, with the free electrons' part, is 1.2.", "For light polarised along c, the ε₂ of the transitions between bands is already over 1 at 0.3 eV, the lowest energy that is looked at, so no onset is given. A clear window, in which it stays under 1 just above the plasmon, is looked for only where the plasmon lies under 5 eV.", "At 633 nm, by axis, ε is −7.5 + 15i along a, −8.0 + 13i along b and −16 + 13i along c. Depending on the polarisation, it reflects 61% along a, 62% along b and 76% along c, a contrast of 15 points.", "The absorption of a small sphere of it in water has no strong, clear peak between 0.5 and 5 eV, but rises to 85 μm² per μm³ by 5 eV. The sphere's plasmon needs ε₁ near −3.5 and a small ε₂.", "From 4.14 eV to 5.23 eV, ε₁ is negative for one polarisation and positive for another. But to count as hyperbolic it has to be larger in size than ε₂ in both, and no such range is 0.05 eV wide. Within that stretch it comes nearest at 4.64 eV, where ε is −1.8 + 5.5i along a, 1.0 + 5.4i along b and −2.0 + 4.0i along c."]}, "run_times": {"this_property": ["r²SCAN single point with independent-particle optics (11 atoms, 240 k-points, 120-point k-mesh for the optics, 164 bands, k·p interpolation between the k-points): 3.0 min on 4 vCPUs (Intel Xeon)."]}}